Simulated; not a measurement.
{"material": "amorphous Ta₈₇Ti₇Ga₆ oxide", "family": "optical oxide films and glasses", "design": {"base": "Ta", "second": "Ti", "second_percent": 7, "third": "Ga", "third_percent": 6, "fourth": null, "fourth_percent": 0}, "nominal_atomic_percent": {"Ga": 1.76, "O": 70.63, "Ta": 25.55, "Ti": 2.06}, "method": "One cell of this glass, which learned potentials quenched from the melt and DFT then relaxed. One cell's values scatter about the glass's. Springs kept the hot anions from pairing. So fast a quench leaves more disorder than a real glass has, and the composition may really crystallise or unmix. VASP then calculated the cells in r²SCAN+rVV10 at one k-point, without spin. A cell counts as relaxed if no force is over 0.15 eV/Å. A learned potential proposes how the ions follow a strain or a field, and directions in which it slides are pinned. That can leave one cell's modulus a fifth too high. The moduli are Voigt's averages, an upper bound. Neighbours are counted within 1.32 times the cation's usual distance to its three nearest anions, and their means are over the cations. The mean bond length averages each kind of bond's median. The formation energy is from the elements' crystals and molecules, whose runs had their own cutoff and k-meshes, with no correction. The electrons' responses are plain r²SCAN's. The spectrum is of independent electrons on a finer mesh, with the empty bands raised by HSE06's shift. Tauc's line is fitted where α is 30,000 to 200,000 per cm, and no gap is given where it ends well below the cells' lowest transitions. The index is at 633 nm, from ε∞ in a finite field, with that spectrum's dispersion.", "check_against_measurements": {"summary": "Against measurements on dense films and bulk glasses of oxides and oxynitrides, this method's mean error, and its root-mean-square error in a change, were: density 1% low and 5% (45 cases); Young's modulus 18% low and 21% (29 cases); index 1% high and 3% (34 cases); dielectric constant κ 3% low and 37% (76 cases); Tauc gap 13% low and 23% (31 cases, and 1 with no value). Over amorphous materials of all sorts, they were 1% high and 2% for 50 bond lengths, and 1% high and 13% for 53 coordination numbers. No formation energy or thermal conductivity was compared.", "properties": {"density": {"bar": "met", "least_change_taken_as_resolved": "12%"}, "Young's modulus": {"bar": "missed, with an error in a change of 21% (23% among films), against a bar of 11% and 64% for predicting no change", "least_change_taken_as_resolved": "26%"}, "refractive index": {"bar": "missed, with an error in a change of 4.1% among films, against a bar of 3.5% and 19% for predicting no change", "least_change_taken_as_resolved": "7%"}, "dielectric constant κ": {"bar": "missed, with an error in a change of 37% (45% among films), against a bar of 15% and 90% for predicting no change", "least_change_taken_as_resolved": "57%"}, "Tauc gap": {"bar": "missed, with an error in a change of 23%, against a bar of 9% and 39% for predicting no change", "least_change_taken_as_resolved": "26%"}, "mean bond length": {"bar": "missed, with an error in a change of 2.7% among films, against a bar of 2% and 22% for predicting no change", "least_change_taken_as_resolved": "4%"}, "mean coordination number": {"bar": "missed, with an error in a change of 13% (15% among films), against a bar of 10% and 69% for predicting no change", "least_change_taken_as_resolved": "17%"}}}, "atoms_in_the_cell": {"Ga": 2, "O": 72, "Ta": 26, "Ti": 2}, "density_g_per_cm3": 6.552, "youngs_modulus_gpa": 69.505, "mean_coordination": 5.3, "mean_bond_length_angstrom": 1.935, "formation_energy_ev_per_atom": -2.974, "static_dielectric_constant": 14.64, "refractive_index": 2.005, "tauc_gap_ev": 4.886, "bulk_modulus_gpa": 57.632, "shear_modulus_gpa": 26.753, "electronic_dielectric_constant": 3.865, "hse06_gap_between_levels_at_gamma_ev": 4.926, "failures": [], "structure_from_the_learned_potential": {"cubic_cell_side_angstrom": 11.595, "positions_angstrom": {"Ga": [[3.412, 4.733, 5.523], [3.512, 0.923, 8.908]], "O": [[9.889, 8.004, 2.654], [5.301, 3.779, 0.425], [8.94, 1.862, 2.656], [6.54, 6.886, 8.19], [5.793, 4.381, 9.197], [8.267, 3.111, 8.716], [2.365, 4.124, 0.935], [6.525, 10.687, 10.879], [1.028, 0.013, 4.46], [11.351, 4.613, 2.792], [11.291, 7.321, 10.277], [6.821, 7.673, 4.224], [10.331, 4.482, 7.58], [10.462, 2.047, 0.336], [9.285, 3.897, 4.859], [10.203, 4.509, 10.242], [3.004, 7.979, 7.911], [4.834, 10.743, 1.324], [9.482, 7.167, 5.55], [0.495, 9.835, 7.713], [8.678, 11.414, 1.018], [7.062, 5.737, 11.21], [6.097, 1.642, 10.048], [7.803, 5.233, 6.563], [4.997, 9.067, 5.567], [11.317, 10.701, 10.29], [3.784, 2.97, 5.431], [6.3, 5.117, 2.486], [3.226, 2.08, 10.329], [3.642, 1.658, 1.614], [7.458, 11.218, 5.894], [9.418, 6.911, 8.437], [7.146, 8.95, 1.409], [4.678, 1.93, 7.882], [9.182, 1.826, 6.396], [6.697, 2.793, 6.698], [5.855, 8.004, 10.571], [11.241, 1.948, 3.218], [4.997, 5.564, 5.181], [9.896, 9.031, 0.208], [1.751, 0.276, 8.557], [0.624, 6.65, 7.709], [10.999, 1.897, 9.184], [1.776, 9.128, 9.997], [8.345, 9.623, 3.796], [3.37, 0.296, 3.566], [11.3, 0.407, 6.669], [10.419, 10.637, 2.577], [1.796, 6.546, 1.92], [2.975, 4.99, 7.246], [7.941, 2.946, 11.502], [2.009, 2.969, 3.25], [1.12, 8.952, 1.039], [1.22, 5.203, 9.617], [3.887, 8.519, 0.576], [10.06, 10.197, 5.553], [2.219, 5.344, 4.314], [2.85, 9.318, 3.463], [7.621, 8.729, 6.554], [4.225, 7.168, 2.802], [8.75, 0.931, 10.195], [6.392, 1.318, 1.364], [2.431, 10.075, 6.216], [4.47, 0.166, 5.963], [3.952, 10.707, 8.883], [9.529, 11.134, 8.199], [8.74, 4.479, 1.956], [5.796, 1.673, 4.04], [3.904, 6.205, 9.723], [5.626, 10.638, 3.756], [0.257, 8.759, 4.756], [0.811, 0.551, 1.53]], "Ta": [[7.266, 0.797, 11.268], [1.585, 4.793, 2.667], [2.691, 8.209, 1.941], [7.134, 4.401, 0.866], [5.131, 0.581, 2.552], [5.694, 9.339, 0.306], [9.996, 8.532, 4.44], [5.772, 6.28, 9.74], [9.799, 3.488, 3.176], [0.458, 10.402, 5.816], [11.373, 0.117, 8.663], [9.007, 9.552, 1.737], [2.452, 9.715, 8.359], [3.803, 10.305, 4.863], [3.645, 2.953, 0.292], [0.12, 8.972, 11.037], [6.846, 9.626, 5.047], [10.347, 0.815, 1.828], [1.635, 1.157, 3.062], [2.373, 6.196, 8.447], [8.184, 6.987, 7.094], [5.63, 6.402, 3.681], [8.845, 3.626, 6.862], [9.669, 2.7, 10.315], [5.195, 1.899, 5.839], [11.054, 5.827, 9.008]], "Ti": [[6.274, 2.797, 8.622], [9.201, 0.035, 6.538]]}}, "structure_relaxed_by_dft": {"cubic_cell_side_angstrom": 11.558, "positions_angstrom": {"Ga": [[3.39, 4.707, 5.5], [3.515, 0.909, 8.879]], "O": [[9.802, 7.948, 2.633], [5.288, 3.764, 0.419], [8.918, 1.815, 2.686], [6.49, 6.859, 8.124], [5.79, 4.351, 9.171], [8.256, 3.087, 8.692], [2.364, 4.122, 0.923], [6.515, 10.651, 10.828], [1.053, 0.015, 4.448], [11.311, 4.602, 2.767], [11.243, 7.286, 10.275], [6.853, 7.64, 4.286], [10.297, 4.478, 7.565], [10.427, 2.043, 0.352], [9.269, 3.896, 4.847], [10.139, 4.517, 10.234], [3.017, 7.935, 7.865], [4.807, 10.702, 1.333], [9.478, 7.144, 5.548], [0.48, 9.802, 7.706], [8.639, 11.375, 1.013], [7.052, 5.727, 11.163], [6.05, 1.614, 10.019], [7.765, 5.223, 6.524], [4.985, 9.019, 5.547], [11.289, 10.685, 10.273], [3.782, 2.94, 5.402], [6.287, 5.128, 2.473], [3.196, 2.077, 10.277], [3.601, 1.645, 1.619], [7.397, 11.227, 5.881], [9.364, 6.911, 8.437], [7.079, 8.884, 1.411], [4.68, 1.922, 7.85], [9.187, 1.823, 6.359], [6.711, 2.777, 6.678], [5.845, 7.977, 10.516], [11.23, 1.933, 3.217], [4.984, 5.533, 5.157], [9.829, 9.001, 0.185], [1.765, 0.246, 8.518], [0.611, 6.643, 7.692], [10.993, 1.91, 9.16], [1.755, 9.054, 9.963], [8.307, 9.624, 3.772], [3.377, 0.306, 3.58], [11.286, 0.42, 6.652], [10.382, 10.565, 2.568], [1.798, 6.545, 1.883], [2.952, 4.945, 7.231], [7.911, 2.92, 11.448], [2.025, 2.985, 3.247], [1.094, 8.959, 1.059], [1.201, 5.175, 9.597], [3.836, 8.501, 0.513], [10.025, 10.176, 5.531], [2.22, 5.369, 4.287], [2.825, 9.313, 3.452], [7.622, 8.757, 6.576], [4.246, 7.202, 2.788], [8.731, 0.924, 10.147], [6.351, 1.35, 1.35], [2.418, 10.027, 6.213], [4.461, 0.15, 5.965], [3.956, 10.65, 8.887], [9.497, 11.103, 8.17], [8.715, 4.44, 1.941], [5.806, 1.668, 4.026], [3.887, 6.167, 9.714], [5.608, 10.603, 3.749], [0.26, 8.738, 4.713], [0.816, 0.533, 1.523]], "Ta": [[7.255, 0.801, 11.24], [1.583, 4.797, 2.643], [2.683, 8.209, 1.923], [7.105, 4.388, 0.857], [5.112, 0.587, 2.555], [5.655, 9.316, 0.278], [9.962, 8.508, 4.412], [5.757, 6.258, 9.696], [9.782, 3.462, 3.166], [0.458, 10.374, 5.797], [11.337, 0.124, 8.632], [8.936, 9.501, 1.72], [2.446, 9.669, 8.335], [3.782, 10.27, 4.857], [3.63, 2.939, 0.278], [0.105, 8.949, 11.015], [6.822, 9.597, 5.044], [10.324, 0.789, 1.825], [1.653, 1.168, 3.042], [2.363, 6.17, 8.425], [8.159, 6.986, 7.065], [5.631, 6.404, 3.683], [8.813, 3.627, 6.826], [9.638, 2.698, 10.28], [5.201, 1.881, 5.83], [11.006, 5.814, 8.993]], "Ti": [[6.279, 2.774, 8.608], [9.142, 0.038, 6.509]]}}, "run_times": ["melt and quench on the learned potential PET-MAD-S 1.6 (with VASP's single points, to correct its pressure), 6 runs (96 to 102 atoms): 6,695 to 10,272 s each on 4 vCPUs (AMD EPYC).", "r²SCAN+rVV10 relaxation in VASP, 6 runs (96 to 102 atoms): 928 to 8,826 s each on 16 vCPUs (AMD EPYC).", "r²SCAN response to a field in VASP, 4 runs (102 atoms): 2,406 to 5,159 s each on 16 vCPUs (AMD EPYC).", "r²SCAN+rVV10 force constants in VASP, 4 runs (102 atoms): 1,341 to 2,091 s each on 16 vCPUs (AMD EPYC, Intel Xeon).", "r²SCAN+rVV10 elastic constants in VASP, 5 runs (96 to 102 atoms): 1,545 to 3,470 s each on 16 vCPUs (AMD EPYC, Intel Xeon).", "HSE06 levels in VASP, 4 runs (102 atoms): 225 to 790 s each on 16 vCPUs (AMD EPYC, Intel Xeon).", "r²SCAN optical spectrum in VASP, 4 runs (102 atoms): 664 to 1,848 s each on 16 vCPUs (AMD EPYC).", "r²SCAN+rVV10 elastic constants in VASP, with no result: 2,531 s on 16 vCPUs (AMD EPYC).", "r²SCAN response to a field in VASP (again, by damped steps, as the Born charges had missed their sum rule) (102 atoms): 4,313 s on 16 vCPUs (AMD EPYC)."]}